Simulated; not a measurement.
{"formula": "RhGa", "space_group": "Pm-3m", "property": "the formation energy and the cohesive energy", "method": {"name": "the RPA on formation and cohesion, starting from the crystal as relaxed in r²SCAN", "program": "VASP 6.6.1", "as_run": ["VASP calculated the energy by the RPA, with exact exchange, on r²SCAN's orbitals, for the structure that r²SCAN relaxed, and moved no atom."], "by_quantity": ["formation energy, cohesive energy: RPA"], "in_general": "Exact exchange plus correlation in the random-phase approximation (RPA), on r²SCAN's orbitals, for the relaxed crystal, its elements and most free atoms, without vibrations. It takes metals and magnets. In our tests it missed 41 measured formation enthalpies by 0.05 eV per atom on average, and r²SCAN by 0.07. Twelve light insulators' cohesive energies were 0.1 to 0.4 eV per atom below the measurements in Goldzak et al. (2022). VASP gives the exchange and correlation energies. In a second check, our DFT code repeats them for the crystal and most elements, but no free atom. Our own scripts combine and extrapolate runs with several cutoffs, k-meshes, boxes and frozen cores.", "caveats": ["The error is judged from the changes with the k-mesh and from tests against a second program. The cohesive energy's error also has an allowance for the free atoms, which is largest, and partly a guess, for an open d shell. Both errors leave out the RPA's own error.", "The RPA's orbitals, r²SCAN's and not PBEsol's, were chosen here partly because they matched measured energies and volumes slightly better, in tests that may have included this crystal."]}, "notes": ["VASP calculated the energy by the RPA, with exact exchange, on r²SCAN's orbitals, for the structure that r²SCAN relaxed, and moved no atom.", "The error is judged from the changes with the k-mesh and from tests against a second program. The cohesive energy's error also has an allowance for the free atoms, which is largest, and partly a guess, for an open d shell. Both errors leave out the RPA's own error. Between two forms of one formula the elements cancel, which usually leaves an error of 0.01 to 0.025 eV per atom. The calculations went as far as 216 k-points for RhGa."], "structure": {"cell": {"a": 3.003}, "sites": [["Rh", "1a", 0, 0, 0], ["Ga", "1b", 0.5, 0.5, 0.5]], "relaxed_in": "r²SCAN", "starting_structure": "a measured one from the Crystallography Open Database"}, "values": {"formation_energy_by_the_RPA_in_eV_per_atom": -0.74, "cohesive_energy_by_the_RPA_in_eV_per_atom": 4.93}, "notes_on_the_results": {"notes": ["Formation energy by the RPA: −0.74 ± 0.03 eV per atom, from fcc Rh (space group Fm-3m) and α-Ga (space group Cmce), whose energies were found beforehand. Solid Rh and Ga are as r²SCAN+rVV10 relaxed them.", "r²SCAN itself gives a formation energy of −0.728 eV per atom.", "Cohesive energy by the RPA: 4.93 ± 0.14 eV per atom, from free atoms, without zero-point motion. For comparison, it gives 5.7 ± 0.3 for fcc Rh and 2.72 for α-Ga, in eV per atom.", "r²SCAN itself gives a cohesive energy of 4.87 eV per atom."], "on_the_method": {"uncertainty_of_the_calculation": {"formation energy": "0.03 eV per atom", "cohesive energy": "0.14 eV per atom"}}}, "run_times": {"this_calculation": ["Choice of k-meshes: 1 s on 4 vCPUs (Intel Xeon).", "VASP, r²SCAN ground state (2 atoms, 24×24×24 k-mesh): 71 s on 16 vCPUs (Intel Xeon).", "VASP, RPA@r²SCAN total energy with its ground state (2 atoms, 4×4×4 k-mesh, 540 eV cutoff, all bands, 360 eV response cutoff): 7.3 min on 16 vCPUs (AMD EPYC).", "VASP, EXX@r²SCAN energy with its ground state, 2 runs (2 atoms, 4×4×4 k-mesh): 16 to 26 s each on 16 vCPUs (AMD EPYC).", "VASP, RPA@r²SCAN total energy at reduced cutoffs with its ground state, 3 runs (2 atoms, 400 eV cutoff, bands to 220 eV, 150 eV response cutoff): from 41 s (4×4×4 k-mesh) to 2.5 min (6×6×6 k-mesh) on 16 vCPUs, summing to 5.0 min.", "Together these used 3.8 vCPU-hours."]}}